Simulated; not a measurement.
{"formula": "Na3Cr3GeO8", "space_group": "R-3m", "property": "relaxed structure and formation energy", "method": {"name": "r²SCAN+U (U = 1 eV on Cr)", "program": "dft", "known_error": "On oxides and halides with a U in our tests, it missed measured formation enthalpies by 0.03 eV per atom and volumes by 1% on average. Its competing phases and elements may have used any of our builds. Put on one zero, their energies agreed within 0.13 meV per atom in nine of ten, but about one magnetic run in fifty ended in another state."}, "notes": ["A learned potential took the relaxation's first steps, and DFT finished it. No distortion of lower symmetry was looked for, except any that an order of spins or orbitals brings, so the crystal may be unstable against one.", "The hull is built from a list of measured and predicted phases of these elements, in the same method. Most of those were relaxed by a learned potential and then loosely by DFT, which in a few left the potential's cell as it was.", "The energies of the metals with a U, and of O₂, F₂ and Cl₂, each have a shift that is fitted to measured formation enthalpies.", "A label such as O1 counts that element's sites, in the structure's order.", "The formation energy is relative to bcc Na, Cr's fitted energy, diamond Ge and O₂'s fitted energy.", "Our list of phases has no other structure of this formula, so none was compared.", "Its gap is called direct or indirect in the zone of the magnetic cell, which is twice as large as the crystal's primitive cell and folds its bands.", "In our tests on oxides, the gap in r²SCAN with a U missed measured ones by 0.5 eV on average, and was about as often too wide as too narrow.", "r²SCAN+U can choose the wrong magnetic order, or give one to a crystal that really has none."], "caution": "Some of these results are doubtful; see the notes after them.", "structure": {"cell": {"a": 5.883, "c": 16.205}, "sites": [["Na", "9d", 0.5, 0, 0.5], ["Cr", "9e", 0.5, 0, 0], ["Ge", "3a", 0, 0, 0], ["O", "6c", 0, 0, 0.2681], ["O", "18h", 0.159, 0.841, 0.0628]], "relaxed_in": "r²SCAN+U (U = 1 eV on Cr)", "before_relaxation": {"source": "a calculated one from the Alexandria database", "space_group": "R-3m", "cell": {"a": 6.003, "c": 16.437}, "sites": [["Na", "9d", 0.5, 0, 0.5], ["Cr", "9e", 0.5, 0, 0], ["Ge", "3a", 0, 0, 0], ["O", "6c", 0, 0, 0.2688], ["O", "18h", 0.1588, 0.8412, 0.0627]]}}, "values": {"formation_energy_eV_per_atom": -2.223, "energy_above_hull_meV_per_atom": 0, "band_gap_eV": 3.39, "gap_is_direct": true, "least_direct_gap_eV": 3.39, "density_g_per_cm3": 4.36, "volume_Å3_per_atom": 10.79, "magnetic_order": "antiferromagnetic", "kind_of_order_is_decided_in_this_method": false, "net_moment_μB_per_formula_unit": 0.0, "dimensions_of_bonding": 3, "is_polar": false, "nearest_neighbours_Å": {"Ge–O": 1.91, "Cr–O": 2.0, "Na–O": 2.36}, "neighbours": {"Na": "6 O at 2.36 Å [NaO₆ octahedron, angles 73 to 107°]", "Cr": "6 O (2 at 2.00 and 4 at 2.02 Å) [CrO₆ octahedron, angles 80 to 100°]", "Ge": "6 O at 1.91 Å [GeO₆ octahedron, angles 86 to 94°]", "O1": "3 Cr at 2.00 Å and 3 Na at 2.36 Å", "O2": "1 Ge at 1.91 Å, 2 Cr at 2.02 Å and 2 Na at 2.36 Å"}, "shortest_distances_of_other_pairs_Å": {"Na–Na": 2.94, "Cr–Cr": 2.94, "Cr–Ge": 2.94, "Na–Cr": 3.19, "Na–Ge": 3.19}, "lowest_mixture_of_other_formulas": [{"formula": "Na2Cr2GeO6", "space_group": "C2", "share_of_atoms": 0.733, "formation_energy_eV_per_atom": -2.202, "structure_is_from": "our own calculations"}, {"formula": "NaCrO2", "space_group": "R-3m", "share_of_atoms": 0.267, "formation_energy_eV_per_atom": -2.273, "structure_is_from": "the Materials Project"}], "energy_above_that_mixture_meV_per_atom": -3}, "notes_on_the_results": {"notes": ["Through its 6 O, Na shares edges with 4 Na, 4 Cr and 2 Ge, and corners with 6 Cr. Through its 6 O, Cr shares edges with 4 Na, 4 Cr and 2 Ge, and corners with 6 Na. Through its 6 O, Ge shares edges with 6 Na and 6 Cr.", "The relaxed crystal is itself among the listed phases, one from Alexandria.", "The magnetic order is undecided, since the lowest states are too close to rank with confidence.", "In rougher runs, whose k-points may differ, another magnetic order lies only 0.6 meV per Cr above the one that is given, and has a gap in r²SCAN+U that is about 0.3 eV narrower.", "A non-collinear magnetic order, of which none was calculated, is likely to be lower.", "In its magnetic order, a distortion shifts atoms by up to 0.02 Å, which is averaged out in the structure that is given.", "Occupations of the d shells' natural orbitals, out of 1 for each spin, with U = 1 eV on Cr: Cr, majority 0.99, 0.98 × 2, 0.31 × 2 and minority 0.24 × 2, 0.10, 0.09, 0.07."]}, "run_times": {"relaxation_and_ground_state": ["The learned potential PET-OMat, first guess at the structure, which DFT may not use (15 atoms): 6 s on 4 vCPUs (Intel Xeon).", "r²SCAN+U single point, 5 runs: from 5 s (15 atoms, 4×4×4 k-mesh, light settings) to 12 s (30 atoms, 32 k-points, spin-polarised, light settings) on 4 vCPUs, summing to 49 s.", "r²SCAN+U single point, 6 runs (spin-polarised): from 8 s (15 atoms, 320 k-points) to 36 s (30 atoms, 140 k-points) on 16 vCPUs (AMD EPYC), summing to 81 s.", "r²SCAN+U relaxation, 3 runs (spin-polarised): from 8 s (15 atoms, 4×4×4 k-mesh, 6 steps) to 20 s (30 atoms, 36 k-points, 5 steps) on 16 vCPUs (AMD EPYC), summing to 37 s.", "r²SCAN+U single point with band energies, 3 runs (30 atoms, 140 k-points, spin-polarised): from 34 s (bands at 20 k-points) to 57 s (bands at 76 k-points) on 16 vCPUs (AMD EPYC), summing to 2.3 min.", "Together these used 72 vCPU-minutes."]}}